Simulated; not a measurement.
{"formula": "Mg14MnFeO16", "space_group": "Pmmm", "property": "orbital make-up of the electronic states", "method": {"name": "r²SCAN+U (U = 1.7 eV on Mn and 2.5 eV on Fe), with Löwdin's projections of the states", "program": "our DFT code", "known_error": "In our tests on eleven compounds of Cr to Ni, VASP's U, which acts on other orbitals than our DFT code's, gave the d states 1 to 9 points more of the valence edge, in one made the lowest empty state another band's, and moved the d states' centre up by up to 0.4 eV and the anion's p down by up to 0.6 in the five where those were compared, while another choice of orbitals often changes a share by 10 to 60% of itself."}, "notes": ["Our DFT code projects the states on free atoms' orbitals, made orthogonal by Löwdin's method, and our own script averages over energy, so counts and shares are approximate.", "A shell's centre is the mean energy of the middle 80% of its filled states, over all its element's atoms, and its marks are the means around their 10% and 90% points. Its count includes its share of the bonds, so a formally empty shell has one too.", "What a shell has below the lowest energy that is counted, as in the 2s bands of N, O and F, is left out, so its count can be short.", "Energies are from the valence-band top, and states are counted down to −12 eV. A shell may have gaps between its marks, so its centre is a mean and needn't be a level. Weight in a distant band can pull a mark far out, and the centre too.", "The U lowers the filled states of the shell that it acts on and raises the empty ones, so these figures depend on its size.", "The shares of the highest filled and the lowest empty state are means over any states that are degenerate with them. Those within 0.3 eV can differ, since a flatter band nearby can outweigh that state.", "The rest of the states lies in shells that aren't named, such as most elements' outer s, or in no orbital, as between the atoms. At the lowest empty state it is so large that the named shells are a poor description. Most metals' empty p shells aren't projected on, so their neighbours' counts and shares take in part of that weight.", "The remaining notes are on the crystal's structure and ground state.", "In our tests on oxides, the gap in r²SCAN with a U missed measured ones by 0.5 eV on average, and was about as often too wide as too narrow.", "r²SCAN+U can choose the wrong magnetic order, or give one to a crystal that really has none."], "caution": "The crystal's structure or ground state is in some doubt; see the notes after the results.", "structure": {"cell": {"a": 4.243, "b": 8.442, "c": 8.485}, "sites": [["Mg", "1a", 0, 0, 0], ["Mg", "1e", 0, 0.5, 0], ["Mg", "2o", 0.5, 0.2507, 0], ["Mg", "2p", 0.5, 0.2521, 0.5], ["Mg", "2s", 0.5, 0, 0.2476], ["Mg", "2t", 0.5, 0.5, 0.2501], ["Mg", "4u", 0, 0.2513, 0.2473], ["Mn", "1c", 0, 0, 0.5], ["Fe", "1g", 0, 0.5, 0.5], ["O", "1b", 0.5, 0, 0], ["O", "1d", 0.5, 0, 0.5], ["O", "1f", 0.5, 0.5, 0], ["O", "1h", 0.5, 0.5, 0.5], ["O", "2m", 0, 0.2497, 0], ["O", "2n", 0, 0.2558, 0.5], ["O", "2q", 0, 0, 0.2427], ["O", "2r", 0, 0.5, 0.2415], ["O", "4v", 0.5, 0.2496, 0.251]], "relaxed_in": "r²SCAN+U (U = 1.7 eV on Mn and 2.5 eV on Fe)", "starting_structure": "a calculated one from the Materials Project"}, "values": {"filled_shells": {"Mn 3d": {"electrons_per_atom": 5.2, "centre_eV": -2.86, "lower_mark_eV": -5.9, "upper_mark_eV": -0.5}, "Fe 3d": {"electrons_per_atom": 6.2, "centre_eV": -3.33, "lower_mark_eV": -6.3, "upper_mark_eV": -0.3}, "O 2p": {"electrons_per_atom": 5.5, "centre_eV": -4.16, "lower_mark_eV": -6.1, "upper_mark_eV": -2.7}}, "shares_within_0.3_eV_of_the_valence_band_top_percent": {"Fe 3d": 86, "O 2p": 12, "Mn 3d": 1, "the rest": 1}, "shares_within_0.3_eV_of_the_conduction_band_bottom_percent": {"Fe 3d": 72, "O 2p": 4, "the rest": 24}, "shares_of_the_highest_filled_state_percent": {"Fe 3d": 86, "O 2p": 12, "the rest": 1}, "shares_of_the_lowest_empty_state_percent": {"the rest": 99}}, "ground_state": {"method": "r²SCAN+U", "program": "our DFT code", "energy_above_hull_meV_per_atom": 13, "magnetic_order": "antiferromagnetic"}, "notes_on_the_results": {"notes": ["The remaining notes are on the crystal's structure and ground state.", "The lowest calculated mixture of competing phases rests on the fitted energy of Fe, with which that metal's compounds are usually off by 0.1 eV for each of its atoms, and seldom by over 0.3. Alloys and other metal-rich compounds of Fe are left out in r²SCAN+U, and one of them might lower the mixture.", "The electrons with a U may settle in several states, and this is the lowest that a search found in this cell."]}, "run_times": {"this_property": ["Our DFT code, r²SCAN+U single point with density of states (64 atoms, 3×3×3 k-mesh, 7×7×7 k-mesh for the density of states, spin-polarised): 6.4 min on 16 vCPUs (AMD EPYC)."]}}